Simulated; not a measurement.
{"formula": "Ni3TiS4", "space_group": "P-43m", "property": "magnetic ground state among collinear orders", "method": {"name": "r²SCAN", "program": "dft", "known_error": "On metals of V to Ni other than oxides and halides in our tests, it told rightly whether a magnet has a net moment or is an antiferromagnet in 82 of 96, made strong magnets' net moments 14% too large on average, and gave moments to 13 of 22 that have no magnetic order. Its competing phases and elements may have used any of our builds. Put on one zero, their energies agreed within 0.13 meV per atom in nine of ten, but about one magnetic run in fifty ended in another state."}, "notes": ["The moments are spins alone, and a site's is that within a sphere whose radius is about 0.4 of its atom's shortest bond.", "Plain r²SCAN's moments in the antiferromagnetic metals that we tested were about right where the measured ones are large, but 1 to 2 μB too high where those are about 2 μB or less. Plain r²SCAN also gives moments, small or large, to many metals that have no magnetic order.", "Without a U, r²SCAN can turn an insulating sulfide or selenide with moments into a metal, as r²SCAN did GaV₄S₈ in our tests, though most such metals had no gap in HSE06 either."], "caution": "Some of these results are doubtful; see the notes after them.", "structure": {"cell": {"a": 5.306}, "sites": [["Ni", "3c", 0, 0.5, 0.5], ["Ti", "1b", 0.5, 0.5, 0.5], ["S", "4e", 0.2537, 0.2537, 0.2537]], "relaxed_in": "r²SCAN", "starting_structure": "a calculated one from the Alexandria database"}, "values": {"magnetic_order": "antiferromagnetic", "kind_of_order_is_decided_in_this_method": true, "net_moment_μB_per_formula_unit": 0.0, "site_moments_μB": {"Ni": [0.89, -0.89, 0.84, -0.84], "Ti": [0.03, -0.03], "S": [0.11, -0.11, 0.05, -0.05]}, "list_of_orders": [{"order": "the ground state's order (spins opposed in 1/3 of the Ni–Ni pairs at 3.77 Å and 1/3 at 5.33 Å)", "energy_meV_per_magnetic_atom": -14.6}, {"order": "parallel spins", "energy_meV_per_magnetic_atom": 0}, {"order": "spins opposed in half of the Ni–Ni pairs at 3.77 Å and all at 5.33 Å", "energy_meV_per_magnetic_atom": 16.7}, {"order": "spins opposed in 2/3 of the Ni–Ni pairs at 3.77 Å and 1/3 at 5.33 Å", "energy_meV_per_magnetic_atom": 22}]}, "ground_state": {"method": "r²SCAN", "program": "dft", "energy_above_hull_meV_per_atom": 115}, "notes_on_the_results": {"notes": ["By their coarse meshes of k-points, the list's energies can be several meV off.", "Spins are opposed in 1/3 of the Ni–Ni pairs at 3.75 Å and in 1/3 at 5.31 Å. The spins form (100) layers 2.7 Å apart, two up and two down.", "This is the lowest state found from 14 collinear starts. The list's distances and energies, per Ni, are from rougher runs with fewer k-points, on the structure relaxed from parallel spins. With the two compared states relaxed and with the full k-points, this state lies 18.6 meV per Ni below parallel spins. The list leaves out further states, from +30 up.", "In its magnetic order, a distortion strains the crystal by up to 1.4% and shifts atoms by up to 0.02 Å, which is averaged out in the structure that is given."]}}